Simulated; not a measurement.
{"formula": "NiSn", "space_group": "Pbam", "property": "orbital make-up of the electronic states", "method": {"name": "r²SCAN, with Löwdin's projections of the states", "program": "our DFT code", "known_error": "In our tests on 61 crystals, our DFT code and VASP agreed within 0.05 eV on a centre and 1 point on a share nine times in ten, but another choice of orbitals often changes a share by 10 to 60% of itself, and typically moves a centre by 0.1 eV, or by 0.3 for an early metal's d and 0.7 for a metal's p."}, "notes": ["Our DFT code projects the states on free atoms' orbitals, made orthogonal by Löwdin's method, and our own script averages over energy, so counts and shares are approximate.", "A shell's centre is the mean energy of the middle 80% of its filled states, over all its element's atoms, and its marks are the means around their 10% and 90% points. Its count includes its share of the bonds, so a formally empty shell has one too.", "Energies are from the Fermi level, and states are counted down to −12 eV, or −17 for Sn 5s and Sn 5p. A shell may have gaps between its marks, so its centre is a mean and needn't be a level. Weight in a distant band can pull a mark far out, and the centre too.", "Densities of states are of both spins, and are converged to about 5%, except beside narrow peaks and in dips. Those at the Fermi level are averaged over about 0.1 eV, so beside a steep edge they take in its tail.", "The rest of the states lies in shells that aren't named, such as most elements' outer s, or in no orbital, as between the atoms. Most metals' empty p shells aren't projected on, so their neighbours' counts and shares take in part of that weight.", "These states are calculated without spin–orbit coupling, which would split Sn 5p.", "The remaining notes are on the crystal's structure and ground state.", "A real form can lie above another if it is made at high pressure or temperature. DFT can also misrank two forms, as r²SCAN puts rutile above anatase, and hcp Co above bcc."], "values": {"filled_shells": {"Ni 3d": {"electrons_per_atom": 9.0, "centre_eV": -2.12, "lower_mark_eV": -3.6, "upper_mark_eV": -1.0}, "Sn 5s": {"electrons_per_atom": 1.5, "centre_eV": -8.01, "lower_mark_eV": -10.7, "upper_mark_eV": -3.6}, "Sn 5p": {"electrons_per_atom": 2.8, "centre_eV": -4.02, "lower_mark_eV": -8.3, "upper_mark_eV": -1.1}}, "states_at_the_fermi_level_per_eV_per_atom": 0.33, "mean_states_per_eV_per_atom_in_ranges_from_the_fermi_level": {"−1.5 to 0 eV": 0.95, "−0.3 to 0 eV": 0.36, "0 to 0.3 eV": 0.33, "0 to 1.5 eV": 0.35}, "shares_at_the_fermi_level_percent": {"Ni 3d": 53, "Sn 5p": 33, "Sn 5s": 7, "the rest": 6}, "states_at_the_fermi_level_per_eV_per_atom_of_its_element": {"Ni 3d": 0.36, "Sn 5s": 0.05, "Sn 5p": 0.22}}, "structure": {"cell": {"a": 5.18, "b": 24.712, "c": 4.089}, "sites": [["Ni", "2a", 0, 0, 0], ["Ni", "2c", 0, 0.5, 0], ["Ni", "4g", 0.2249, 0.1056, 0], ["Ni", "4h", 0.0059, 0.3569, 0.5], ["Ni", "4h", 0.2262, 0.2547, 0.5], ["Sn", "4g", 0.0405, 0.711, 0], ["Sn", "4g", 0.228, 0.4097, 0], ["Sn", "4h", 0.0086, 0.1604, 0.5], ["Sn", "4h", 0.2423, 0.5387, 0.5]], "relaxed_in": "r²SCAN", "starting_structure": "a measured one from the Crystallography Open Database"}, "ground_state": {"method": "r²SCAN", "program": "our DFT code", "energy_above_hull_meV_per_atom": 18, "magnetic_order": "none"}, "notes_on_the_results": {"notes": ["Within 1.5 eV of the Fermi level the density of states, per eV and atom and averaged over about 0.1 eV, is highest (2.21) at −1.45 eV. Within 1.5 eV of the Fermi level it is lowest (0.32) at +0.25 eV.", "The remaining notes are on the crystal's structure and ground state.", "The crystal lies 18 meV per atom above another structure of this formula, in space group P6_3/mmc."]}, "run_times": {"this_property": ["Our DFT code, r²SCAN single point with density of states (32 atoms, 189 k-points, 624-point k-mesh for the density of states): 3.0 min on 16 vCPUs (AMD EPYC)."]}}